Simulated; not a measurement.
{"layers_of": "Si", "formula": "Si", "series": "Only the coverage changes.", "face": "C54-TiSi₂(131)", "about": "Part of a network of reactions for the thermal atomic layer deposition of TiSi2 on itself. The slab was cut from the crystal at rev-vdW-DF2's lattice (a = 4.805, b = 8.267, c = 8.541 Å), and is 7.5 Å thick, with its lowest 50% of atoms held and Si and Ti outermost. In rev-vdW-DF2 its surface energy is 10% above that of the lowest face that was tried, (111), at chemical potentials midway between those of the film's equilibria with its two neighbouring solids. In rev-vdW-DF2's tests of this slab with Cl, CO and an adatom, a finer k-mesh than the energies' moved an energy of adsorption by up to 0.01 eV (0.8%), a wider cell (where the site was the same) by 0.008 eV (0.5%), and more held layers by 0.01 eV (0.7%), where the percentages are of those energies' mean size. By rev-vdW-DF2's static energies this ending would take up more Si even at the film's Si-poor limit, so a lone fragment here binds to a face that would probably be partly covered. The film is taken to be this form of the crystal, though it may grow in another, or be amorphous.", "method": "Plane-wave PAW DFT in our DFT code. rev-vdW-DF2 made the structures and vibrations, from starts that learned potentials proposed, and r²SCAN+rVV10, optB88-vdW and RPBE are single points on those structures. optB88-vdW is close kin to rev-vdW-DF2, so their agreement shows little. RPBE has no dispersion, so it binds large fragments too weakly, to the slab and to each other. A star marks what is adsorbed. Energies are electronic, with no zero-point energy unless they say so. PET-MAD ran with D3 dispersion. The slab is Ti24Si48, with its lowest 36 atoms held, in a cell of 1.11 nm² by 25 Å, with a dipole correction. Its k-mesh is 2×2 shifted for structures and 3×3 shifted for energies, which are extrapolated from a Gaussian smearing of 0.2 eV. Each energy had a search for lower electronic states. rev-vdW-DF2's also tested for a magnet, and the other methods have spin only where it found one. Each layer is the lowest that was found with every copy whole and touching the slab, and with no atom of the slab over about 1.8 Å from its site. It has to repeat with the cell, so an order that doesn't fit is missed. Copies may not come within bonding distance, of about 1.25 single bonds, except by metal, Si or B atoms, or as bare P. Nothing here tests a layer against breaking up, or against a compound of the film.", "known_errors": ["Against 9 binding energies of H, O and small molecules on Ru, Rh and Ir, derived from measurements, the mean absolute error was 0.33 eV (29% of the mean size) in rev-vdW-DF2, 0.49 (43%) in r²SCAN+rVV10, 0.33 (29%) in optB88-vdW and 0.29 (25%) in RPBE. In rev-vdW-DF2, all of them were too strong. RPBE's error is mostly that of NH₃ and two alkanes, which it binds too weakly or not at all. In rev-vdW-DF2, 7 differences between them of over 0.2 eV (0.61 on average) were 25% off, and 100% had the right sign. So rev-vdW-DF2 missed our pass mark (0.2 eV and 25%, with differences under 50% off and 85% right in sign). Trends between faces are barely tested. No measured case had a halogen, a precursor or a large ligand, or was on Mo or a compound.", "Against the 7 densest layers seen in vacuum on Ru and Rh, the mean absolute error was 0.10 of a layer (17% of the mean size) in rev-vdW-DF2, 0.14 (23%) in r²SCAN+rVV10, 0.10 (17%) in optB88-vdW and 0.08 (14%) in RPBE. Ours end where one more molecule binds by under 30 kT, partly at assumed temperatures, and Cl's and Br's were 56% and 31% too dense in rev-vdW-DF2, though slow sticking may limit the measured ones. Against 2 measured falls of binding with coverage on Ru, the mean absolute error was 0.18 eV (41% of the mean size) in rev-vdW-DF2, 0.15 (34%) in r²SCAN+rVV10, 0.18 (40%) in optB88-vdW and 0.07 (16%) in RPBE. So rev-vdW-DF2 met our pass mark (20% in the layers, and 0.2 eV and 50% in the falls). No measured case was of a large ligand, or on Mo or a compound.", "For 42 random fragments and faces, a search twice as long from another seed differed by 0.010 eV a copy on average over 216 counts (4% of their mean change with coverage), and 0.24 at worst, where no atom of the slab had moved by over 0.8 Å. Where one had, it was 0.037 eV a copy on average over 69 counts (11% of their mean change with coverage), and 0.23 at worst.", "In 54 random cases with no spin in the narrower cells, VASP's r²SCAN+rVV10 gave the changes in a copy's mean energy with coverage within 0.011 eV of this program's on average (2.4% of their mean size), and 0.05 eV at worst."], "search": "At each count the learned potential PET-MAD began 64 to 128 relaxations, of ordered and random arrangements and of changes to the lowest. Another learned potential also ranked the lowest, with short anneals. DFT relaxed up to 4 of each count, and a lower one may exist.", "reaction": "SiH4(g) → Si* + 2 H2(g)", "how_to_read": "A further copy's energy is the mean for those added since the row before. Structures have z from the clean slab's highest atom. Only the last listed copy vibrates, with everything else still, and it needn't be a typical one.", "clean_face_in_rev-vdW-DF2": {"sides_Å": [[11.3, 0.0], [-0.33, 9.78]], "repeats_of_its_smallest_cell": 3, "work_function_eV": 4.38, "highest_atoms_Å": "Si 7.23 2.15 -2.34; Si 3.25 8.67 -2.34; Si 10.89 5.41 -2.34; Ti 9.73 1.04 -2.31; Ti 5.75 7.56 -2.31; Ti 2.09 4.30 -2.31; Si 4.61 3.26 -2.24; Si 0.95 0.00 -2.24; Si 8.27 6.52 -2.24; Si 8.34 4.55 -0.61; Si 4.68 1.29 -0.61; Si 0.70 7.81 -0.61; Ti 10.79 3.55 -0.62; Ti 7.13 0.28 -0.62; Ti 3.15 6.81 -0.62; Si 1.98 2.47 -0.55; Si 9.29 8.99 -0.55; Si 5.63 5.73 -0.55; Si 11.26 1.05 -0.03; Si 7.28 7.57 -0.03; Si 3.62 4.31 -0.03; Ti 6.21 3.27 -0.07; Ti 2.55 0.00 -0.07; Ti 9.87 6.53 -0.07; Si 8.75 2.11 0.00; Si 4.76 8.63 0.00; Si 1.10 5.37 0.00"}, "layers": [{"copies": 1, "per_nm²": 0.9, "each_further_copy_eV": {"rev-vdW-DF2": -0.83, "r²SCAN+rVV10": -0.8, "optB88-vdW": -0.71, "RPBE": -0.61, "range": "0.22 eV, 30% of their mean size (0.12 eV without RPBE)", "signs": "agree"}, "in_rev-vdW-DF2": {"copies_by_their_bonds": {"Si to 3 Si and 2 Ti": 1}, "bonds_to_the_slab_Å": {"Si–Si": "2.40 to 2.58", "Si–Ti": "2.80 to 2.87"}, "mean_bader_charge_e": -0.23, "work_function_eV": 4.67, "largest_move_of_a_slab_atom_Å": 0.11, "the_last_copy's_wavenumbers_cm-1": "168 217 284", "structure_Å": "Si 11.10 8.79 1.25"}}, {"copies": 3, "per_nm²": 2.7, "each_further_copy_eV": {"rev-vdW-DF2": -0.75, "r²SCAN+rVV10": -0.71, "optB88-vdW": -0.63, "RPBE": -0.51, "range": "0.24 eV, 37% of their mean size (0.12 eV without RPBE)", "signs": "agree"}, "mean_of_all_copies_eV": {"rev-vdW-DF2": -0.78, "r²SCAN+rVV10": -0.74, "optB88-vdW": -0.66, "RPBE": -0.54}, "in_rev-vdW-DF2": {"copies_by_their_bonds": {"Si to 3 Si and 2 Ti": 3}, "bonds_to_the_slab_Å": {"Si–Si": "2.40 to 2.57", "Si–Ti": "2.86 to 2.94"}, "to_the_nearest_other_copy_Å": "4.90", "mean_bader_charge_e": -0.15, "work_function_eV": 5.06, "largest_move_of_a_slab_atom_Å": 0.1, "the_last_copy's_wavenumbers_cm-1": "159 213 285", "structure_Å": "Si -0.24 8.79 1.31; Si 3.75 2.26 1.31; Si 7.41 5.53 1.31"}}, {"copies": 4, "per_nm²": 3.6, "each_further_copy_eV": {"rev-vdW-DF2": -0.02, "r²SCAN+rVV10": 0.06, "optB88-vdW": 0.14, "RPBE": 0.22, "range": "0.24 eV, 218% of their mean size (0.16 eV without RPBE)", "signs": "too near zero to tell"}, "mean_of_all_copies_eV": {"rev-vdW-DF2": -0.59, "r²SCAN+rVV10": -0.54, "optB88-vdW": -0.46, "RPBE": -0.35}, "in_rev-vdW-DF2": {"copies_by_their_bonds": {"Si to 3 Si and 2 Ti": 2, "Si to 2 Si and 2 Ti": 1, "Si to 3 Si and 1 Ti": 1}, "bonds_to_the_slab_Å": {"Si–Si": "2.38 to 2.79", "Si–Ti": "2.70 to 2.98"}, "to_the_nearest_other_copy_Å": "2.40 to 4.98", "contacts_of_bonding_length_between_copies": {"Si–Si": 1}, "mean_bader_charge_e": -0.17, "work_function_eV": 4.92, "largest_move_of_a_slab_atom_Å": 0.27, "the_last_copy_is_bonded": "Si to 3 Si and 1 Ti", "the_last_copy's_wavenumbers_cm-1": "183 185 284", "structure_Å": "Si 3.72 2.24 1.32; Si 1.36 7.43 1.35; Si 7.45 5.54 1.33; Si -0.51 8.92 1.41"}}, {"copies": 6, "per_nm²": 5.4, "each_further_copy_eV": {"rev-vdW-DF2": -0.22, "r²SCAN+rVV10": -0.07, "optB88-vdW": -0.11, "RPBE": 0.11, "range": "0.33 eV, 259% of their mean size (0.15 eV without RPBE)", "signs": "differ, but only by RPBE's"}, "mean_of_all_copies_eV": {"rev-vdW-DF2": -0.47, "r²SCAN+rVV10": -0.38, "optB88-vdW": -0.34, "RPBE": -0.2}, "in_rev-vdW-DF2": {"copies_by_their_bonds": {"Si to 3 Si and 2 Ti": 3, "Si to 1 Si and 2 Ti": 2, "Si to 2 Si and 1 Ti": 1}, "bonds_to_the_slab_Å": {"Si–Si": "2.31 to 2.61", "Si–Ti": "2.56 to 2.92"}, "to_the_nearest_other_copy_Å": "2.39 to 4.00", "contacts_of_bonding_length_between_copies": {"Si–Si": 2}, "mean_bader_charge_e": -0.14, "work_function_eV": 5.08, "largest_move_of_a_slab_atom_Å": 0.31, "the_last_copy_is_bonded": "Si to 1 Si and 2 Ti", "the_last_copy's_wavenumbers_cm-1": "114 184 310", "structure_Å": "Si 2.91 7.97 1.64; Si 3.82 2.22 1.34; Si 2.42 5.64 1.77; Si -0.21 8.77 1.32; Si 7.44 5.53 1.33; Si 11.35 4.80 1.71"}}, {"copies": 9, "per_nm²": 8.1, "each_further_copy_eV": {"rev-vdW-DF2": -0.31, "r²SCAN+rVV10": -0.18, "optB88-vdW": -0.19, "RPBE": -0.01, "range": "0.30 eV, 174% of their mean size (0.13 eV without RPBE)", "signs": "too near zero to tell"}, "mean_of_all_copies_eV": {"rev-vdW-DF2": -0.42, "r²SCAN+rVV10": -0.31, "optB88-vdW": -0.29, "RPBE": -0.14}, "in_rev-vdW-DF2": {"copies_by_their_bonds": {"Si to 2 Si and 1 Ti": 3, "Si to 1 Si and 2 Ti": 3, "Si to 3 Si and 2 Ti": 3}, "bonds_to_the_slab_Å": {"Si–Si": "2.38 to 2.65", "Si–Ti": "2.54 to 2.93"}, "to_the_nearest_other_copy_Å": "2.37 to 3.56", "contacts_of_bonding_length_between_copies": {"Si–Si": 4}, "mean_bader_charge_e": -0.11, "work_function_eV": 5.21, "largest_move_of_a_slab_atom_Å": 0.22, "the_last_copy_is_bonded": "Si to 3 Si and 2 Ti", "the_last_copy's_wavenumbers_cm-1": "159 212 268", "structure_Å": "Si 10.37 2.49 1.84; Si 2.41 5.58 1.86; Si 6.29 8.92 1.87; Si 6.90 1.49 1.69; Si 11.01 4.84 1.73; Si 2.74 7.96 1.67; Si 3.83 2.21 1.35; Si 7.52 5.50 1.36; Si -0.13 8.72 1.36"}}, {"copies": 12, "per_nm²": 10.9, "each_further_copy_eV": {"rev-vdW-DF2": -0.3, "r²SCAN+rVV10": -0.29, "optB88-vdW": -0.17, "RPBE": -0.08, "range": "0.22 eV, 105% of their mean size (0.13 eV without RPBE)", "signs": "agree"}, "mean_of_all_copies_eV": {"rev-vdW-DF2": -0.39, "r²SCAN+rVV10": -0.31, "optB88-vdW": -0.26, "RPBE": -0.12}, "in_rev-vdW-DF2": {"copies_by_their_bonds": {"Si to 2 Si and 1 Ti": 3, "Si to 1 Si and 2 Ti": 3, "Si to 3 Si and 2 Ti": 2, "Si to 1 Ti": 2, "Si to 1 Si and 1 Ti": 2}, "bonds_to_the_slab_Å": {"Si–Si": "2.35 to 2.76", "Si–Ti": "2.58 to 3.03"}, "to_the_nearest_other_copy_Å": "2.37 to 2.50", "contacts_of_bonding_length_between_copies": {"Si–Si": 14}, "mean_bader_charge_e": -0.12, "work_function_eV": 4.85, "largest_move_of_a_slab_atom_Å": 0.28, "the_last_copy_is_bonded": "Si to 1 Ti", "the_last_copy's_wavenumbers_cm-1": "200 252 259", "structure_Å": "Si 7.54 5.39 1.31; Si 6.06 8.93 1.93; Si -0.11 8.79 1.35; Si 0.03 5.09 1.95; Si 7.10 1.53 1.72; Si 1.84 9.46 2.69; Si 3.47 8.01 1.73; Si 11.81 2.79 1.68; Si 2.69 5.66 1.79; Si 2.70 1.83 1.78; Si 4.21 3.65 2.03; Si 6.51 3.63 2.74"}}, {"copies": 15, "per_nm²": 13.6, "each_further_copy_eV": {"rev-vdW-DF2": -0.25, "r²SCAN+rVV10": -0.2, "optB88-vdW": -0.13, "RPBE": -0.01, "range": "0.24 eV, 163% of their mean size (0.12 eV without RPBE)", "signs": "too near zero to tell"}, "mean_of_all_copies_eV": {"rev-vdW-DF2": -0.36, "r²SCAN+rVV10": -0.29, "optB88-vdW": -0.24, "RPBE": -0.1}, "in_rev-vdW-DF2": {"copies_by_their_bonds": {"Si to 1 Si and 1 Ti": 6, "Si to 1 Si and 2 Ti": 3, "Si to 1 Ti": 3, "Si to 2 Si and 1 Ti": 2, "Si to 3 Si and 2 Ti": 1}, "bonds_to_the_slab_Å": {"Si–Si": "2.39 to 2.81", "Si–Ti": "2.66 to 3.16"}, "to_the_nearest_other_copy_Å": "2.31 to 2.46", "contacts_of_bonding_length_between_copies": {"Si–Si": 22}, "mean_bader_charge_e": -0.1, "work_function_eV": 4.72, "largest_move_of_a_slab_atom_Å": 0.3, "the_last_copy_is_bonded": "Si to 1 Ti", "the_last_copy's_wavenumbers_cm-1": "223 257 325", "structure_Å": "Si 3.95 2.35 1.34; Si 6.13 5.14 1.86; Si 0.06 7.91 1.86; Si -0.35 4.62 1.78; Si 3.97 8.49 2.04; Si 7.62 1.49 1.78; Si 7.70 6.87 2.03; Si 12.03 0.43 2.18; Si 3.94 6.13 2.02; Si 1.63 6.08 2.14; Si 6.41 9.00 1.77; Si 10.23 2.27 1.88; Si 2.69 10.44 2.81; Si 5.94 2.94 2.73; Si 9.84 6.46 2.91"}}, {"copies": 18, "per_nm²": 16.3, "each_further_copy_eV": {"rev-vdW-DF2": 0.29, "r²SCAN+rVV10": 0.47, "optB88-vdW": 0.53, "RPBE": 0.6, "range": "0.31 eV, 66% of their mean size (0.24 eV without RPBE)", "signs": "agree"}, "mean_of_all_copies_eV": {"rev-vdW-DF2": -0.25, "r²SCAN+rVV10": -0.16, "optB88-vdW": -0.11, "RPBE": 0.02}, "in_rev-vdW-DF2": {"copies_by_their_bonds": {"Si to 1 Si and 1 Ti": 8, "Si to 2 Si and 1 Ti": 3, "Si to 1 Ti": 2, "Si to 1 Si and 2 Ti": 2, "Si to 2 Si and 3 Ti": 1, "no bond to the slab": 1, "Si to 1 Si": 1}, "bonds_to_the_slab_Å": {"Si–Si": "2.35 to 2.87", "Si–Ti": "2.58 to 3.05"}, "to_the_nearest_other_copy_Å": "2.29 to 2.50", "contacts_of_bonding_length_between_copies": {"Si–Si": 30}, "mean_bader_charge_e": -0.1, "work_function_eV": 4.49, "largest_move_of_a_slab_atom_Å": 0.35, "the_last_copy_is_bonded": "Si to 1 Si and 1 Ti", "the_last_copy's_wavenumbers_cm-1": "170 286 371", "structure_Å": "Si 8.32 0.75 1.90; Si 2.29 1.93 1.82; Si 10.00 6.28 3.12; Si 11.13 7.89 1.89; Si 7.99 6.88 2.11; Si 6.22 5.43 1.93; Si 5.09 0.99 1.33; Si 2.51 5.52 1.98; Si 5.86 3.69 3.40; Si 6.41 8.76 1.94; Si 4.00 3.48 1.99; Si 3.39 0.10 2.79; Si 2.16 7.98 1.73; Si 4.51 7.02 1.70; Si 9.75 4.31 1.82; Si 7.81 3.00 2.25; Si 10.56 0.28 2.10; Si 0.04 2.52 1.97"}}, {"copies": 19, "per_nm²": 17.2, "each_further_copy_eV": {"rev-vdW-DF2": 0.65, "r²SCAN+rVV10": 0.71, "optB88-vdW": 0.87, "RPBE": 0.96, "range": "0.31 eV, 39% of their mean size (0.22 eV without RPBE)", "signs": "agree"}, "mean_of_all_copies_eV": {"rev-vdW-DF2": -0.2, "r²SCAN+rVV10": -0.12, "optB88-vdW": -0.06, "RPBE": 0.07}, "in_rev-vdW-DF2": {"copies_by_their_bonds": {"Si to 1 Si and 1 Ti": 7, "Si to 1 Ti": 3, "Si to 1 Si and 2 Ti": 3, "Si to 2 Si and 1 Ti": 3, "Si to 1 Si": 2, "Si to 2 Si and 3 Ti": 1}, "bonds_to_the_slab_Å": {"Si–Si": "2.32 to 2.85", "Si–Ti": "2.46 to 3.12"}, "to_the_nearest_other_copy_Å": "2.29 to 2.40", "contacts_of_bonding_length_between_copies": {"Si–Si": 34}, "mean_bader_charge_e": -0.09, "work_function_eV": 4.57, "largest_move_of_a_slab_atom_Å": 0.35, "the_last_copy_is_bonded": "Si to 1 Si", "the_last_copy's_wavenumbers_cm-1": "176 339 374", "structure_Å": "Si 4.27 3.59 2.16; Si 3.02 -0.08 2.98; Si 5.86 1.73 1.81; Si 2.73 1.88 1.69; Si 4.94 9.26 2.35; Si 2.47 5.63 1.98; Si 1.93 7.93 1.69; Si 11.83 2.61 1.85; Si 7.46 3.19 2.87; Si 6.15 5.20 1.96; Si 0.04 4.85 1.95; Si 4.50 6.92 1.75; Si 8.49 1.08 2.00; Si 10.91 8.19 1.71; Si 7.20 8.79 2.26; Si 8.89 4.12 1.22; Si 8.04 6.60 2.15; Si 10.14 6.51 3.16; Si 10.40 10.39 2.29"}}, {"copies": 20, "per_nm²": 18.1, "mean_of_all_copies_eV": {"rev-vdW-DF2": -0.08, "r²SCAN+rVV10": 0.02, "optB88-vdW": 0.07, "RPBE": 0.2}, "in_rev-vdW-DF2": {"copies_by_their_bonds": {"Si to 1 Si and 1 Ti": 8, "Si to 1 Ti": 3, "Si to 1 Si and 2 Ti": 3, "Si to 1 Si": 2, "Si to 2 Si and 1 Ti": 1, "Si to 2 Si and 3 Ti": 1, "no bond to the slab": 1, "Si to 3 Si and 3 Ti": 1}, "bonds_to_the_slab_Å": {"Si–Si": "2.27 to 2.91", "Si–Ti": "2.51 to 3.15"}, "to_the_nearest_other_copy_Å": "2.29 to 2.42", "contacts_of_bonding_length_between_copies": {"Si–Si": 37}, "mean_bader_charge_e": -0.08, "work_function_eV": 4.48, "largest_move_of_a_slab_atom_Å": 0.84, "the_last_copy_is_bonded": "Si to 3 Si and 3 Ti", "the_last_copy's_wavenumbers_cm-1": "259 266 354", "structure_Å": "Si 4.31 3.46 1.96; Si 2.53 9.73 3.11; Si 5.84 1.59 1.72; Si 2.54 1.90 1.82; Si 4.73 9.18 2.41; Si 2.26 5.92 2.45; Si 1.57 8.07 1.81; Si 0.35 2.69 2.14; Si 7.32 3.18 2.84; Si 6.08 5.18 2.00; Si -0.15 4.97 2.06; Si 4.37 6.82 1.85; Si 8.34 1.08 1.93; Si 10.58 8.15 2.17; Si 7.02 8.80 2.28; Si 8.84 4.11 1.28; Si 7.92 6.64 2.27; Si 9.87 6.37 3.50; Si 10.53 0.65 2.45; Si 1.96 4.31 0.68"}}], "denser_layers": "With 21 copies PET-MAD's relaxations left no such layer: a copy rose out of contact with the slab (32 starts). DFT didn't try that count. So the last row is where the search ended, and a real layer may saturate before or after it.", "unevenness": "In rev-vdW-DF2 these counts lie above patches of a thinner and a denser layer: 4 (0.23 eV a cell), 6 (0.30 eV a cell). Either the copies gather into islands, or the denser layer rebuilds the face, or the cell or the search missed a lower arrangement.", "lower_structures": ["In rev-vdW-DF2, with 20 in the cell, a start in which a copy rose out of contact with the slab ended 1.89 eV a cell lower, so that layer is at best metastable."], "whether_the_methods_agree_on_further_copies": {"margin_eV": 0.05, "on_each_member's_sign": {"agree": 5, "disagree": 1, "too_close_to_tell": 3}, "on_each_pair's_order": {"agree": 32, "disagree": 0, "too_close_to_tell": 4}}, "doubts": ["Some of these results are doubtful; see the notes after them."], "notes_on_the_results": {"doubts": ["With 20 in the cell, atoms of the slab move by up to 0.8 Å, which the listed structures don't show. So those energies include a lifting of atoms or a rebuilding of the face, which wasn't searched for itself. They can lie several eV a cell above the lowest, so no further copy's energy is listed between such a row and the next."]}, "run_times": ["a search for a fragment's layers with the learned potential PET-MAD (96 atoms): 3,356 s on 16 vCPUs (Intel Xeon).", "anneals by molecular dynamics, and relaxations with a learned potential, and not DFT, 10 runs (73 to 92 atoms): 78 to 119 s each on one shared H100.", "relaxations with a learned potential, and not DFT, 10 runs (73 to 92 atoms): 1 to 2 s each on one shared H100.", "rev-vdW-DF2 relaxation of a slab in our DFT code, 38 runs (72 to 92 atoms): 31 to 344 s each on 16 vCPUs (AMD EPYC, Intel Xeon).", "rev-vdW-DF2 single point on a slab in our DFT code, with a search for lower electronic states, 12 runs (72 to 92 atoms): 14 to 404 s each on 16 vCPUs (AMD EPYC, Intel Xeon).", "r²SCAN+rVV10 single point on a slab in our DFT code, with a search for lower electronic states, 11 runs (72 to 92 atoms): 81 to 434 s each on 16 vCPUs (AMD EPYC, Intel Xeon).", "optB88-vdW single point on a slab in our DFT code, with a search for lower electronic states, 11 runs (72 to 92 atoms): 31 to 95 s each on 16 vCPUs (AMD EPYC, Intel Xeon).", "RPBE single point on a slab in our DFT code, with a search for lower electronic states, 11 runs (72 to 92 atoms): 25 to 52 s each on 16 vCPUs (AMD EPYC, Intel Xeon).", "rev-vdW-DF2 force constants of an adsorbate by finite differences in our DFT code, 10 runs (73 to 92 atoms): 68 to 145 s each on 16 vCPUs (AMD EPYC, Intel Xeon)."]}